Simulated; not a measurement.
{"formula": "AgSn2TeS3", "space_group": "R-3m", "property": "surface energy and band edges", "of": {"face": "(0 1 -1 5)", "termination": "half a plane of Sn, with 2 S at 0.57 Å beneath it as cut"}, "method": {"name": "r²SCAN+rVV10 on a slab, with HSE06 for the band edges that are marked so", "program": "dft", "known_error": "In our tests on ten faces, ionisation energies were on average 0.4 eV off in HSE06 and 0.8 in r²SCAN, and up to 1.1 and 1.7 too low (MgO), and seven faces' affinities 0.3 and 0.4 eV off on average, and up to 0.9 and 1.2; the surface energy is untested."}, "notes": ["The cut leaves half of one plane on each side, and a face that ends in a whole plane can have very different values.", "The cut breaks 7.7 Sn–S (2.58 to 2.88 Å), 1.9 Ag–Te (3.37 Å) and 1.0 Sn–Te (2.95 Å) bonds per nm², besides 1.0 Ag–Ag (3.00 Å) contacts, for the two new faces together.", "The slab is bare and stoichiometric. A learned potential (PET-OMat) chose its cut and starting positions, from which r²SCAN+rVV10 relaxed it, with its middle held. A reconstruction may have been missed.", "The values leave out spin–orbit coupling.", "The remaining notes are on the crystal's structure and ground state.", "r²SCAN+rVV10 puts Cu's and Ag's filled d levels too high, so such a compound's gap is typically 0.6 to 1.1 eV too narrow, and can close."], "caution": "Some of these results are doubtful; see the notes after them.", "structure": {"cell": {"a": 7.841, "c": 20.267}, "sites": [["Ag", "6c", 0, 0, 0.4261], ["Sn", "3a", 0, 0, 0], ["Sn", "9d", 0.5, 0, 0.5], ["Te", "6c", 0, 0, 0.2597], ["S", "18h", 0.153, 0.847, 0.0982]], "relaxed_in": "r²SCAN+rVV10", "starting_structure": "a calculated one from the Alexandria database", "slab": {"atoms": 140, "thickness_A": 17.4, "surface_cell": {"a": 13.75, "b": 15.68, "gamma": 106.6}}}, "values": {"surface_energy_J_per_m2": 0.47, "ionisation_energy_eV": 5.41, "electron_affinity_eV": 5.3, "ionisation_energy_hse06_eV": 5.67, "electron_affinity_hse06_eV": 5.19, "gap_at_face_eV": 0.1, "tensile_surface_stress_averaged_over_directions_N_per_m": 0.1, "outer_atoms_move_out_from_slab_middle_A": {"Sn": -0.35}}, "ground_state": {"method": "r²SCAN+rVV10", "program": "dft", "energy_above_hull_meV_per_atom": 60, "magnetic_order": "none"}, "notes_on_the_results": {"notes": ["Relaxing moves Ag atoms by up to 1.8 Å, so the values are of a face that has rearranged, and may no longer end as it was cut.", "The surface stress isn't converged with thickness: a thinner slab gives 0.4 N/m.", "Another cut of this face, which the learned potential puts about as low or lower, wasn't calculated to the end or failed a check."]}, "run_times": {"this_property": ["The learned potential PET-OMat, first guess at the structure, which DFT may not use (14 atoms): 14 s on 4 vCPUs (AMD EPYC).", "The learned potential PET-OMat, screening and relaxations of candidate slabs, 3 runs (at most 128 atoms): from 99 s (1 face) to 6.5 min (13 faces) on 16 vCPUs, summing to 11 min.", "r²SCAN+rVV10 relaxation in a fixed cell, 6 runs (cell with vacuum): from 56 s (56 atoms, 6 k-points, 7 steps) to 9.6 min (140 atoms, 4 k-points, 10 steps) on 16 vCPUs, summing to 22 min.", "r²SCAN+rVV10 single point, 19 runs: from 14 s (28 atoms, 60 k-points) to 6.0 min (70 atoms, 28 k-points, cell with vacuum) on 16 vCPUs, summing to 30 min.", "r²SCAN+rVV10 single point, 2 runs (14 atoms): 37 s (96 k-points) and 51 s (160 k-points) on 4 vCPUs (Intel Xeon).", "r²SCAN+rVV10 single point with band energies, 3 runs (cell with vacuum): from 96 s (84 atoms, 12 k-points, bands at 14 k-points) to 11 min (140 atoms, 6 k-points, bands at 14 k-points) on 16 vCPUs, summing to 19 min.", "r²SCAN+rVV10 single point with band energies, 2 runs (14 atoms, bands at 1 k-point): 12 s (50 k-points) and 13 s (4×4×4 k-mesh) on 4 vCPUs (Intel Xeon).", "HSE06 single point with band energies (14 atoms, 50 k-points, bands at 1 k-point): 49 s on 16 vCPUs (Intel Xeon).", "HSE06 single point (14 atoms, 50 k-points): 90 s on 16 vCPUs (AMD EPYC).", "HSE06 single point, 2 runs (cell with vacuum): 5.3 min (56 atoms, 6 k-points) and 8.6 min (84 atoms, 4 k-points) on 16 vCPUs (AMD EPYC).", "Together these used 26 vCPU-hours.", "These runs were for 6 cuts of its faces together."]}}